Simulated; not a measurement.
{"formula": "CaPt2Au10", "space_group": "Fmmm", "property": "optical response and colour of a metal", "method": {"name": "r²SCAN", "program": "dft", "known_error": "In our tests on 21 metals, its reflectance near 633 nm missed the measured one by 4 percentage points in the median, but by 19 to 28 in copper, TiN and AuAl₂, and in an earlier test by 38 in VN."}, "notes": ["The spectrum is that of independent particles, without local fields or spin–orbit coupling. The free electrons' damping isn't calculated, but taken as 0.1 eV. The transitions between bands are smeared by 0.1 eV, and their lifetimes, which would smooth peaks and dips, are left out.", "A reflectance is a flat surface's at normal incidence, and the colour is that of its mirror reflection in daylight. They and ε are means over polarisations. The film is free-standing and has that mean ε, and the sunlight is AM1.5G. The sphere is far smaller than the wavelength, and a value for a range is a mean over photon energy.", "r²SCAN puts the filled d bands of Au too high, so any transitions from them begin too low, in a true metal by some tenths of an eV.", "The lowest plasmon is taken as the first energy at which ε₁ rises through zero with an ε₂ under 2, or under 5 if that zero is sharp."], "values": {"unscreened_plasma_energy_of_free_electrons_eV": 4.77, "least_unscreened_plasma_energy_over_polarisations_eV": 4.05, "polarisation_of_plasmon_and_onset": "along b", "lowest_plasmon_eV": null, "interband_onset_eV": null, "reflectance_percent": {"450 nm": 51, "550 nm": 57, "633 nm": 60, "650 nm": 61}, "permittivity_at_633_nm": {"ε1": -6.6, "ε2": 18}, "interband_ε2": {"0.5 eV": 49, "0.75 eV": 33, "1 eV": 35, "1.25 eV": 30, "1.5 eV": 27, "2 eV": 18, "3 eV": 11, "5 eV": 5.5}, "plasmonic_quality_−ε1/ε2_at_633_nm": 0.36, "colour_CIELAB": {"L*": 81, "a*": 0, "b*": 6, "C*": 6}, "sunlight_absorbed_by_an_opaque_piece_percent": 37, "daylight_through_a_10_nm_film_percent": 27, "width_of_hyperbolic_range_eV": 0.0, "absorption_of_a_small_sphere_in_water_um2_per_um3": {"400 to 700 nm": 20, "700 to 1350 nm": 4.9}, "mean_interband_ε2_from_800_to_2500_nm": 33}, "structure": {"cell": {"a": 5.738, "b": 13.019, "c": 13.085}, "sites": [["Ca", "4a", 0, 0, 0], ["Pt", "8d", 0.25, 0, 0.25], ["Au", "8e", 0.25, 0.25, 0], ["Au", "16m", 0, 0.1086, 0.3901], ["Au", "16m", 0, 0.1667, 0.1708]], "relaxed_in": "r²SCAN", "starting_structure": "a calculated one from the Alexandria database"}, "ground_state": {"method": "r²SCAN", "program": "dft", "energy_above_hull_meV_per_atom": 38, "magnetic_order": "none"}, "notes_on_the_results": {"notes": ["The free electrons' plasma energy is 4.77 eV (4.0 along a, 5.2 along b and 5.0 along c). The plasmon is given for light polarised along b, where the crystal conducts best. That polarisation's ε₁ first rises through zero at 6.82 eV, but with an ε₂ of 3.4 that is too damped to count as a plasmon. With such a loss a zero counts only if its width is under a fifth of its energy, and this one's width is 5.24 eV. That polarisation has no plasmon up to 24 eV.", "For light polarised along b, the ε₂ of the transitions between bands is already over 1 at 0.3 eV, the lowest energy that is looked at, so no onset is given.", "At 633 nm, depending on the polarisation, it reflects 61% along a, 62% along b and 58% along c, a contrast of 4 points.", "The absorption of a small sphere of it in water has no strong, clear peak between 0.5 and 5 eV, but rises to 80 μm² per μm³ by 5 eV. The sphere's plasmon needs ε₁ near −3.5 and a small ε₂.", "From 5.96 eV to 6.19 eV, ε₁ is negative for one polarisation and positive for another, and that is the widest of several such stretches. But to count as hyperbolic it has to be larger in size than ε₂ in both, and no such range is 0.05 eV wide. Within that stretch it comes nearest at 6.08 eV, where ε is −0.98 + 4.0i along a, −0.07 + 4.4i along b and 0.10 + 4.4i along c."]}, "run_times": {"this_property": ["r²SCAN single point with independent-particle optics (13 atoms, 256 k-points, 128-point k-mesh for the optics, 206 bands, k·p interpolation between the k-points): 3.4 min on 4 vCPUs (Intel Xeon)."]}}